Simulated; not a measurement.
{"formula": "MgRuAl11", "space_group": "C2/m", "property": "orbital make-up of the electronic states", "method": {"name": "r²SCAN, with Löwdin's projections of the states", "program": "our DFT code", "known_error": "In our tests on 61 crystals, our DFT code and VASP agreed within 0.05 eV on a centre and 1 point on a share nine times in ten, but another choice of orbitals often changes a share by 10 to 60% of itself, and typically moves a centre by 0.1 eV, or by 0.3 for an early metal's d and 0.7 for a metal's p."}, "notes": ["Our DFT code projects the states on free atoms' orbitals, made orthogonal by Löwdin's method, and our own script averages over energy, so counts and shares are approximate.", "A shell's centre is the mean energy of the middle 80% of its filled states, over all its element's atoms, and its marks are the means around their 10% and 90% points. Its count includes its share of the bonds, so a formally empty shell has one too.", "Energies are from the Fermi level, and states are counted down to −12 eV, or −17 for Al 3p. A shell may have gaps between its marks, so its centre is a mean and needn't be a level. Weight in a distant band can pull a mark far out, and the centre too.", "Densities of states are of both spins, and are converged to about 5%, except beside narrow peaks and in dips. Those at the Fermi level are averaged over about 0.1 eV, so beside a steep edge they take in its tail.", "The rest of the states lies in shells that aren't named, such as most elements' outer s, or in no orbital, as between the atoms. Most metals' empty p shells aren't projected on, so their neighbours' counts and shares take in part of that weight."], "values": {"filled_shells": {"Ru 4d": {"electrons_per_atom": 7.7, "centre_eV": -3.01, "lower_mark_eV": -5.2, "upper_mark_eV": -1.1}, "Al 3p": {"electrons_per_atom": 2.2, "centre_eV": -4.38, "lower_mark_eV": -8.7, "upper_mark_eV": -1.0}}, "states_at_the_fermi_level_per_eV_per_atom": 0.42, "mean_states_per_eV_per_atom_in_ranges_from_the_fermi_level": {"−1.5 to 0 eV": 0.35, "−0.3 to 0 eV": 0.4, "0 to 0.3 eV": 0.38, "0 to 1.5 eV": 0.4}, "shares_at_the_fermi_level_percent": {"Al 3p": 50, "Ru 4d": 11, "the rest": 38}, "states_at_the_fermi_level_per_eV_per_atom_of_its_element": {"Ru 4d": 0.62, "Al 3p": 0.25}}, "structure": {"cell": {"a": 5.196, "b": 12.853, "c": 6.833, "beta": 110.5}, "sites": [["Mg", "2a", 0, 0, 0], ["Ru", "2d", 0, 0.5, 0.5], ["Al", "2c", 0, 0, 0.5], ["Al", "4e", 0.25, 0.25, 0], ["Al", "8j", 0.1012, 0.3943, 0.2165], ["Al", "8j", 0.1834, 0.1718, 0.3581]], "relaxed_in": "r²SCAN", "starting_structure": "a calculated one from the Alexandria database"}, "ground_state": {"method": "r²SCAN", "program": "our DFT code", "energy_above_hull_meV_per_atom": 80, "magnetic_order": "none"}, "notes_on_the_results": {"notes": ["Within 1.5 eV of the Fermi level the density of states, per eV and atom and averaged over about 0.1 eV, is highest (0.44) at +0.80 eV. Within 1.5 eV of the Fermi level it is lowest (0.28) at −0.85 eV."]}, "run_times": {"this_property": ["Our DFT code, r²SCAN single point with density of states (13 atoms, 384 k-points, 2,475-point k-mesh for the density of states): 30 s on 16 vCPUs (AMD EPYC)."]}}